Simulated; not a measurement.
{"property": "formation energy and charge levels of a defect in a 2D semiconductor or insulator", "host": "monolayer HfSe₂ (1T)", "formula": "HfSe2", "defect": "Au on a site of Se", "symbol": "Au_Se", "series": ["Atoms on a site of Se, in monolayer HfSe₂, with what is put in changing", "Monolayers with Au on the site of an anion, with the host changing"], "method": "Plane-wave PAW DFT in our DFT code, on a free-standing monolayer that repeats only in its plane, with no symmetry and no vibrations. r²SCAN+rVV10 made 47 rough relaxations in a cell of 36 sites at one k-point, from different sites, remade bonds, random moves and net spins, and from the lowest neutral shapes among 120 relaxations in a learned potential. The search had no starts from the learned potential PET-MAD. In 3,051 other cases its starts gave a neutral form over 0.1 eV (4% of a typical gap) below the other first starts' in 1.0%, and such a form of another defect in 2.4%. That test covered only neutral states. r²SCAN+rVV10 relaxed the lowest few at each charge in the main cell of 108 sites at Γ, and HSE06, which has no dispersion here, relaxed the lowest few of those, and each charge's shape at the next. r²SCAN+rVV10 also tried HSE06's lowest. rev-vdW-DF2 relaxed only r²SCAN+rVV10's lowest, or failing that HSE06's. Each of these three functionals has its own lattice, which is held. Forces were brought under 0.025 eV/Å. The charges from −2 to +2 were tried. The screened hybrid is a single point on HSE06's structure. It is r²SCAN with a share of exact exchange that follows the sheet's calculated screening, from 8% at short range to 100% at long range. Spin–orbit coupling is only in the values that name it, which are single points with any moment along the normal. Each listed charge's lowest state in the main cell was tested by our DFT code's search for lower electronic states. A charged cell is corrected to a lone defect by our own form of the dielectric-slab correction (after Komsa and others, Phys. Rev. X 4, 031044), with r²SCAN+rVV10's static polarisabilities and the far atoms' potentials.", "lab_check_and_known_error": "This kind missed its lab check for levels, sites and ionisation energies, and passed it for the type of doping. The levels were measured by tunnelling in Mo and W dichalcogenides on substrates, while these sheets are free, and are themselves uncertain by 0.1 to 0.35 eV. With spin–orbit shifts added, HSE06's one-electron levels missed 21 measured depths by 0.30 eV on average (14% of the gap, against a mark of 10%), mostly by being shallower, and ordered 87% of clearly different pairs rightly. Its charge transition levels missed 12 by 0.29 eV (15%), the screened hybrid's by 0.27 (14%), and both ordered only 55% rightly. HSE06 had the measured type of doping in 24 of 26 cases, and the site, shape or spin in 10 of 14, some of them measured on thicker crystals, and two hosts' ionisation energies missed by 3% on average. Before doubtful measurements were set aside those were 25 of 29, 10 of 15 and, for three hosts, 6%. No formation energy was checked against a measurement. In r²SCAN+rVV10, and mostly in Mo and W dichalcogenides, a cell about twice as large moved formation energies and levels by 0.02 eV on average (under 1% of the mean energy or gap), though a shallow carrier's can move by 0.2. In that functional VASP repeated 49 formation energies to 0.02 eV on average (0.7% of their mean size), and 99 levels to under 0.01 eV (0.3% of the gap). In 59 cases from across this kind, a search with three times the starts found an HSE06 state that was over 0.1 eV lower (4% of a typical gap) at 10 of 195 charges, by up to 0.85 eV, though at none in a Mo or W dichalcogenide.", "definitions": "A defect counts as named while its guests stay near their sites and no other atom leaves its own by most of a bond. Other defects of the same atoms, such as swaps, weren't searched in full. Charge transition levels are thermodynamic, between the lowest shapes and spins found at each charge, and include the weakly screened energy of charging a sheet in vacuum. Of the band gaps, only the screened hybrid's and G₀W₀'s have that energy too, so a level just beyond another method's edge (a negative depth) can be inside a free sheet's gap. The screened hybrid's depths can be a few tenths of an eV too large, as its gap is mostly wider than G₀W₀'s and lacks spin–orbit coupling. A substrate or a dielectric would narrow the gap, and make donors and acceptors shallower. A carrier spreads over the cell if its mean weight on the outer half of the atoms is over 60% of that on all. A charge that is only such a carrier isn't counted, and a method that doesn't hold a charge has no value for its levels. A defect that is positive at mid-gap acts as a donor, and one that is negative as an acceptor, while a neutral one may still be a deep trap. There two charges are given where a level lies within 0.1 eV, and a neutral defect's spread carrier counts as given up. The screening length is 2π times the in-plane polarisability. One-electron levels are Kohn–Sham eigenvalues above that method's valence band, aligned by the far atoms with no charge correction. They're among the ten bands on either side of the last filled one, less those that spread over the cell. Without spin or spin–orbit coupling each holds two electrons. HSE06's solid reservoirs have r²SCAN+rVV10's cells, which are scaled to its own minimum unless they hold layers, chains or molecules. In a limit that is rich in one of the host's elements, the monolayer sets the other's, and no further compound is considered. A method in which the monolayer is unstable against its elements has no such limits. Heights count from the bent sheet, and nearest atoms are in Å from the defect's middle, with z along the normal. Moments are Hirshfeld's. A small v is a vacancy.", "notes": ["At the charge +2, r²SCAN+rVV10 didn't hold a further hole at the defect.", "At the charge -1, r²SCAN+rVV10 didn't hold a further electron at the defect.", "At the charge -2, r²SCAN+rVV10 didn't hold a further electron at the defect."], "host_values": {"lattice_constants_Å": {"HSE06": [3.771], "r²SCAN+rVV10": [3.755], "rev-vdW-DF2": [3.75]}, "bonds_in_HSE06_Å": {"Hf–Se": [2.68]}, "band_gap_eV": {"HSE06": 1.36, "screened hybrid": 2.06, "r²SCAN+rVV10": 0.95, "rev-vdW-DF2": 0.57, "r²SCAN+rVV10 with spin–orbit coupling": 0.78, "G₀W₀ from r²SCAN, on HSE06's structure": 2.03}, "valence_band_from_the_vacuum_eV": {"HSE06": -6.14, "screened hybrid": -6.49, "r²SCAN+rVV10": -5.9, "rev-vdW-DF2": -5.69, "r²SCAN+rVV10 with spin–orbit coupling": -5.71}, "static_screening_length_in_r²SCAN+rVV10_Å": 133.8, "formation_energy_eV_per_formula_unit": {"HSE06": -4.65, "r²SCAN+rVV10": -4.4, "rev-vdW-DF2": -3.82}}, "formation_energy_when_neutral_eV": {"caution": "Some of these results are doubtful; see the notes after them.", "from fcc Au and solid Se (P3_121)": {"HSE06": 2.59, "r²SCAN+rVV10": 2.54, "rev-vdW-DF2": 1.91}, "on the two limits": "They are lower bounds, since a guest's own compounds with the host's elements may form first, which can raise them by several eV.", "Hf-rich, with Au from fcc Au": {"HSE06": 0.26, "r²SCAN+rVV10": 0.34, "rev-vdW-DF2": 0.0}, "Se-rich, with Au from fcc Au": {"HSE06": 2.59, "r²SCAN+rVV10": 2.54, "rev-vdW-DF2": 1.91}, "notes_on_the_results": {"caution": ["A carrier spreads over the cell, so this value depends on the cell's size. In r²SCAN+rVV10 it moves by +0.23 eV from Γ to the zone's boundary."]}}, "charge_with_the_Fermi_level_at_mid_gap": {"HSE06": "+1", "screened hybrid": "+1", "r²SCAN+rVV10": "+1", "rev-vdW-DF2": "+1"}, "charges_stable_within_the_gap": {"HSE06": [1, 0], "screened hybrid": [1, 0]}, "charge_transition_levels": [{"transition": "(+1/0)", "caution": "Some of these results are doubtful; see the notes after them.", "from_the_vacuum_eV": {"HSE06": -4.99, "screened hybrid": -4.99, "r²SCAN+rVV10": -5.12, "rev-vdW-DF2": -5.29, "r²SCAN+rVV10 with spin–orbit coupling": -5.11}, "above_the_valence_band_eV": {"HSE06": 1.15, "screened hybrid": 1.51, "r²SCAN+rVV10": 0.78, "rev-vdW-DF2": 0.4, "r²SCAN+rVV10 with spin–orbit coupling": 0.61}, "below_the_conduction_band_eV": {"HSE06": 0.21, "screened hybrid": 0.55, "r²SCAN+rVV10": 0.18, "rev-vdW-DF2": 0.17, "r²SCAN+rVV10 with spin–orbit coupling": 0.17}, "notes_on_the_results": {"caution": ["A carrier spreads over the cell, so this is a shallow, band-like level whose depth is mostly set by the cell's size, above all in the screened hybrid. In r²SCAN+rVV10 it moves by +0.06 eV from Γ to the zone's boundary."]}}], "agreement_of_the_methods": "HSE06, r²SCAN+rVV10 and rev-vdW-DF2 agree on the sign of the formation energy from the elements, and span 0.68 eV, or 26% of the largest. HSE06, screened hybrid, r²SCAN+rVV10 and rev-vdW-DF2 agree on its charge at mid-gap. From the vacuum, the 4 functionals' (+1/0) levels span 0.30 eV, or 22% of HSE06's gap.", "states": [{"charge": 1, "method": "HSE06", "net_spin_μB": 0, "structure": "One Au lies on a site of Se, with 3 Hf at 2.85 Å. The sheet bends by 0.2 Å across the cell.", "Bader_charges_e": ["Au -0.62"], "one_electron_levels_in_the_gap_eV": {"HSE06": [], "r²SCAN+rVV10 with spin–orbit coupling": []}, "charge_correction_eV": 0.45, "nearest_atoms": ["Au 0.00 0.00 1.39", "Hf 0.00 -2.29 -0.29", "Hf 1.98 1.15 -0.29", "Hf -1.99 1.15 -0.28", "Se 1.83 -3.19 1.42", "Se -1.83 -3.19 1.42", "Se 3.68 0.02 1.42", "Se -1.86 3.19 1.42", "Se 1.85 3.19 1.42", "Se -3.69 0.02 1.42", "Se 1.89 -1.09 -1.73", "Se -1.90 -1.09 -1.73", "Se -0.01 2.19 -1.73"]}, {"charge": 0, "method": "HSE06", "net_spin_μB": 1, "structure": "One Au lies on a site of Se, with 3 Hf at 2.84 Å. The sheet bends by 0.1 Å across the cell.", "Bader_charges_e": ["Au -0.64"], "electrons_spread_over_the_cell": 1, "one_electron_levels_in_the_gap_eV": {"HSE06": [], "r²SCAN+rVV10 with spin–orbit coupling": []}, "nearest_atoms": ["Au 0.00 0.00 1.42", "Hf 0.00 -2.29 -0.26", "Hf 1.99 1.15 -0.26", "Hf -1.99 1.15 -0.26", "Se 1.83 -3.20 1.44", "Se -1.84 -3.20 1.44", "Se 3.69 0.02 1.44", "Se -1.86 3.19 1.44", "Se 1.85 3.19 1.44", "Se -3.69 0.02 1.44", "Se 1.89 -1.09 -1.70", "Se -1.90 -1.09 -1.70", "Se 0.00 2.19 -1.70"]}], "run_times": ["r²SCAN+rVV10 single point in our DFT code (36 atoms): 17 s on 4 vCPUs (AMD EPYC).", "r²SCAN+rVV10 rough relaxations of the search, up to eight in turn, in our DFT code, 12 runs (36 atoms): 52 to 1,007 s each on 4 vCPUs (AMD EPYC 9755).", "relaxations with a learned potential, and not DFT (36 atoms): 7 s on one shared H100.", "r²SCAN+rVV10 single point in our DFT code, 4 runs (108 atoms): 53 to 217 s each on 16 vCPUs (AMD EPYC, AMD EPYC 9755).", "r²SCAN+rVV10 relaxation in our DFT code, 5 runs (108 atoms): 138 to 517 s each on 16 vCPUs (AMD EPYC 9755, Intel Xeon 6975P-C).", "HSE06 single point in our DFT code (108 atoms): 14 s on one H200.", "HSE06 relaxation in our DFT code, 2 runs (108 atoms): 15 to 26 s each on one H100.", "HSE06 search for a lower electronic state in our DFT code, 2 runs (108 atoms): 68 to 87 s each on one H100.", "r²SCAN+rVV10 search for a lower electronic state in our DFT code, 2 runs (108 atoms): 581 to 635 s each on 16 vCPUs (AMD EPYC 9755).", "screened hybrid single point in our DFT code (108 atoms): 35 s on one H200.", "screened hybrid single point with a search for a lower electronic state in our DFT code, 2 runs (108 atoms): 60 to 230 s each on one H100.", "rev-vdW-DF2 single point in our DFT code (108 atoms): 38 s on 16 vCPUs (AMD EPYC).", "rev-vdW-DF2 relaxation with a search for a lower electronic state in our DFT code, 2 runs (108 atoms): 151 to 411 s each on 16 vCPUs (AMD EPYC 9755).", "r²SCAN+rVV10 spin–orbit single point in our DFT code (108 atoms): 21 s on one H100.", "r²SCAN+rVV10 spin–orbit single point with a search for a lower electronic state in our DFT code, 2 runs (108 atoms): 28 to 52 s each on one H100."]}